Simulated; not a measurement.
{"title": "On fluorinated β-Ga₂O₃(010), with 11.6 F per nm², TiBr₄ hands one Br to one Ga atom, and leaves with one of the surface's halogen atoms", "sort": "barrier of a ligand exchange", "process": "A model of a step in thermal atomic layer etching. Materials and reagents are varied systematically, so this pair needn't be a known or workable etch.", "equation": "F* + TiBr₄ → Br* + TiFBr₃", "notation": "A star marks what is bound to the surface. Each gas is the one written molecule, though some would condense or form dimers, as those of Al and Ga do strongly.", "surface": "fluorinated β-Ga₂O₃(010), with 11.6 F per nm². The reacting atom is one of the top Ga atoms, chosen for its bonds to F. It starts with 3 F and 2 O as neighbours, of which no F is terminal. Only paths that hand the ligand to that atom were searched.", "series": [{"series": "On fluorides and fluorinated surfaces, TiBr₄ hands one Br to a metal atom, and leaves with one of the surface's halogen atoms", "what_changes": "the surface", "here": "fluorinated β-Ga₂O₃(010), with 11.6 F per nm²"}, {"series": "On fluorinated β-Ga₂O₃(010), with 11.6 F per nm², a reagent hands one Br to one Ga atom, and leaves with one of the surface's halogen atoms", "what_changes": "the reagent", "here": "TiBr₄"}, {"series": "On fluorinated β-Ga₂O₃(010), with 11.6 F per nm², TiL₄ hands one L to one Ga atom, and leaves with one of the surface's halogen atoms", "what_changes": "the ligand L", "here": "Br"}], "method": {"slab": "The slab was cut from the bulk crystal, with 6 planes, of which the lowest 2 are held. Some of the top layer's O were each exchanged for two F, at places that were sought with the learned potential PET-MAD and ranked in r²SCAN+rVV10. Its back has the same ending, which is held too. For this record DFT relaxed all but the 48 held atoms of the slab's 136 (Ga₄₈O₅₆F₃₂), in a periodic cell of 11.59 by 12.21 Å at 104° (1.37 nm²) that is 27.5 Å high.", "dft": "Plane-wave PAW DFT, with a cutoff of 570 eV (around which the plane waves fade out), the Γ point alone, Gaussian smearing of 0.02 eV and a dipole correction. Each gas is one molecule in a box, at the same cutoff. Structures were converged on r²SCAN+rVV10's own forces, to 0.03 eV/Å unless a doubt says otherwise, by our optimiser, in which a learned potential only chooses the next point. Each energy is then a single point with a search for lower electronic states, magnetic ones included. The values in HSE06-D3(BJ), rev-vdW-DF2, RPBE and ωB97M-V are such single points on r²SCAN+rVV10's structures, and not those methods' own minima or saddles. RPBE has no dispersion term, so can put a state that dispersion binds, as it does a large adsorbed molecule, far too high.", "search": "Paths were searched with the potential PET-MAD (PET-MAD-S 1.6, learned from r²SCAN without spin), with D3(BJ) added. From 64 choices of reacting atoms it relaxed 200 poses with the bonds half made, tried to climb from 33 of them to saddles, and drove the bonds from 20 other starts, and found 27 paths, repeats included. The choices were of these sorts: Ti goes to a terminal F that isn't bonded to that Ga atom; Ti goes to a bridging F of the same Ga atom; Ti goes to a bridging F that isn't bonded to that Ga atom. 6 of the lowest paths were then tried in the DFT run that gave the path that was first chosen. Each saddle has a negative curvature in DFT, and was followed down on both sides. A lower path, or another reaction altogether, may exist. Any barrier between the gas and the path's start wasn't searched for in DFT. Where a path's products lie above its saddle, it was ranked mostly by their energy in the potential. The potential also searched for deeper bound states, from about 30 starts in which the ligand had already passed.", "zero_point_terms": "They are harmonic, from the vibrations of 16 atoms at and around the reacting bonds, with all the others held.", "warnings": "The optimiser's points go through the program's interface for dynamics, which can warn of a trajectory's energy whenever the search jumps to an unrelated structure. A real change of electronic state at a given structure shows against its single point, and is then listed as a doubt."}, "known_errors": ["This sort missed our check against the temperatures at which chlorosilanes begin to exchange Cl for F on fluoride powders, which tests only an order. Over 14 cases, the path's highest point over the free reagent in r²SCAN+rVV10 put 16 of 22 like pairs (73%) in the measured order, where the mark was 75% and chance gives 50%. No other reagent or sort of surface was tested. Si(CH₃)₄, which doesn't react, lay above SiCl₄ on 5 of the 5 fluorides that have both values, where the mark was 5 of 6. No single step's measured barrier was found.", "A search with twice the effort and another seed led DFT to a highest saddle or a product over 0.1 eV lower in 8 of 28 repeated cases (by up to 1.19 eV), and to another sort of outcome in 3. On bare oxides alone, it found a lower one in 4 of 7. A finer k-mesh changed 14 cases' energies by 0.003 eV on average (0.4% of their mean size), and by at most 0.01.", "Molecules and crystals passed our check of the changes between like cases, against measured or tabulated enthalpies, which include the vibrations that these energies lack. r²SCAN+rVV10's mean errors, with their shares of the enthalpies' mean size, were 0.17 eV (5%) for 19 sublimations of halides, 0.10 eV (9%) for 13 gaseous dimers and adducts, 0.31 eV (33%) for 9 gas reactions that each exchange two to four F for Cl (half of it from InF₃ alone) and 0.33 eV (35%) for 4 reactions that form gaseous acetylacetonates. In the first two groups its values mostly lie above the enthalpies. On r²SCAN+rVV10's structures the four shares were 4, 8, 50 and 52% in HSE06-D3(BJ); 11, 10, 39 and 46% in rev-vdW-DF2; 43, 42, 41 and 53% in RPBE; 4, 5, 35 and 24% in ωB97M-V.", "Energies are electronic ones, extrapolated to no smearing, with no zero-point, thermal or entropy terms and no spin–orbit coupling. They hold for this slab and coverage, and the slab's size wasn't varied for this case."], "doubts": ["Some of these results are doubtful; see the notes after them."], "reacting_bonds": {"site_and_mechanism": "Ti goes to a bridging F of the same Ga atom", "bonds_to_form": ["Br139–Ga125", "Ti137–F129"], "bonds_to_break": ["Ti137–Br139"], "bonds_free_to_break_or_stay": ["F129–Ga125", "F129–Ga126"]}, "outcome": "One saddle was found on the path. This path's largest rise is from the path's end to the products apart. Off this path, a larger rise is the leaving molecule's desorption (with any later settling of the surface), after the exchange, from the most strongly bound state that a separate search found. ", "values": [{"quantity": "barrier", "definition": "The energy of the saddle less that of the adsorbed complex. The path itself starts 0.43 eV above the latter, and no barrier between those two was calculated.", "eV": {"r²SCAN+rVV10": 0.49, "HSE06-D3(BJ)": 0.39, "rev-vdW-DF2": 0.45, "RPBE": 0.15, "ωB97M-V": 0.51}, "agreement": "The slab's 4 methods with dispersion span 0.12 eV, or 24% of r²SCAN+rVV10's value.", "zero_point_term_to_add_eV": {"r²SCAN+rVV10": 0.01}}, {"quantity": "saddle's energy from the gas", "definition": "The energy of the saddle less that of the reactants apart. It's negative where the saddle lies below the gas's level.", "eV": {"r²SCAN+rVV10": -1.07, "HSE06-D3(BJ)": -1.23, "rev-vdW-DF2": -0.77, "RPBE": 0.22, "ωB97M-V": -1.01}, "agreement": "The slab's 4 methods with dispersion agree on the sign, and span 0.46 eV, or 43% of r²SCAN+rVV10's value. RPBE, without dispersion, has the opposite sign to r²SCAN+rVV10.", "zero_point_term_to_add_eV": {"r²SCAN+rVV10": 0.03}}, {"quantity": "reverse barrier", "definition": "The energy of the saddle less that of the path's end.", "eV": {"r²SCAN+rVV10": 0.96, "HSE06-D3(BJ)": 0.87, "rev-vdW-DF2": 0.83, "RPBE": 0.44, "ωB97M-V": 1.0}, "agreement": "The slab's 4 methods with dispersion span 0.17 eV, or 18% of r²SCAN+rVV10's value.", "zero_point_term_to_add_eV": {"r²SCAN+rVV10": 0.0}}, {"quantity": "largest rise", "definition": "Each method's own largest rise from one state to a later one, between the reactants and the products, among the path's states that it calculated. In r²SCAN+rVV10 it's from the path's end to the products apart.", "eV": {"r²SCAN+rVV10": 1.27, "HSE06-D3(BJ)": 1.22, "rev-vdW-DF2": 0.84, "RPBE": 0.22, "ωB97M-V": 1.21}, "agreement": "The slab's 4 methods with dispersion span 0.43 eV, or 34% of r²SCAN+rVV10's value.", "zero_point_term_to_add_eV": {"r²SCAN+rVV10": -0.02}}, {"quantity": "adsorption energy", "definition": "The energy of the adsorbed complex less that of the reactants apart. It's negative where the gas binds. That state is a chemically bound adduct, with Ti137–F134 formed. Only places near the reacting sites were searched.", "eV": {"r²SCAN+rVV10": -1.57, "HSE06-D3(BJ)": -1.62, "rev-vdW-DF2": -1.22, "RPBE": 0.07, "ωB97M-V": -1.52}, "agreement": "The slab's 4 methods with dispersion agree on the sign, and span 0.40 eV, or 25% of r²SCAN+rVV10's value. RPBE, without dispersion, has the opposite sign to r²SCAN+rVV10.", "zero_point_term_to_add_eV": {"r²SCAN+rVV10": 0.02}}, {"quantity": "reaction energy", "definition": "The energy of the products apart less that of the reactants apart. It's negative where the step releases energy. The surface after was relaxed from this path's end, and may not be in its lowest form.", "eV": {"r²SCAN+rVV10": -0.77, "HSE06-D3(BJ)": -0.87, "rev-vdW-DF2": -0.76, "RPBE": -0.6, "ωB97M-V": -0.8}, "agreement": "The slab's 4 methods with dispersion agree on the sign, and span 0.11 eV, or 14% of r²SCAN+rVV10's value. RPBE, without dispersion, has the same sign as r²SCAN+rVV10.", "zero_point_term_to_add_eV": {"r²SCAN+rVV10": 0.0}}, {"quantity": "reaction energy before anything leaves", "definition": "The energy of the path's end less that of the reactants apart.", "eV": {"r²SCAN+rVV10": -2.03, "HSE06-D3(BJ)": -2.09, "rev-vdW-DF2": -1.6, "RPBE": -0.23, "ωB97M-V": -2.01}, "agreement": "The slab's 4 methods with dispersion agree on the sign, and span 0.49 eV, or 24% of r²SCAN+rVV10's value. RPBE, without dispersion, has the same sign as r²SCAN+rVV10.", "zero_point_term_to_add_eV": {"r²SCAN+rVV10": 0.02}}, {"quantity": "desorption energy of what leaves", "definition": "The energy of the products apart less that of the path's end. It includes the surface's relaxation afterwards, and no barrier to it was searched for.", "eV": {"r²SCAN+rVV10": 1.27, "HSE06-D3(BJ)": 1.22, "rev-vdW-DF2": 0.84, "RPBE": -0.38, "ωB97M-V": 1.21}, "agreement": "The slab's 4 methods with dispersion agree on the sign, and span 0.43 eV, or 34% of r²SCAN+rVV10's value. RPBE, without dispersion, has the opposite sign to r²SCAN+rVV10.", "zero_point_term_to_add_eV": {"r²SCAN+rVV10": -0.02}}, {"quantity": "energy of the deepest bound state that a separate search found", "definition": "From the reactants apart. The potential proposed it, and DFT relaxed it. The way into it wasn't calculated. In it the exchange is done, and the molecule that is to leave is still adsorbed. It has the bonds Ga120–Br141 2.66, Ga125–Br139 2.50, Ga126–Br139 2.47, Ga127–F129 2.03, F129–Ti137 1.86, F136–Ti137 2.00, Ti137–Br138 2.34, Ti137–Br140 2.31 and Ti137–Br141 2.46 Å.", "eV": {"r²SCAN+rVV10": -2.44, "HSE06-D3(BJ)": -2.52, "rev-vdW-DF2": -2.0, "RPBE": -0.57, "ωB97M-V": -2.41}, "agreement": "The slab's 4 methods with dispersion agree on the sign, and span 0.52 eV, or 21% of r²SCAN+rVV10's value. RPBE, without dispersion, has the same sign as r²SCAN+rVV10."}, {"quantity": "rise from that state", "definition": "The energy of the leaving gas and the surface after the step, less that state's. It is the leaving molecule's desorption (with any later settling of the surface), after the exchange, from the most strongly bound state that a separate search found. It matters only if the molecule reaches that state. The other values count from the path's own states.", "eV": {"r²SCAN+rVV10": 1.68, "HSE06-D3(BJ)": 1.65, "rev-vdW-DF2": 1.23, "RPBE": -0.04, "ωB97M-V": 1.61}, "agreement": "The slab's 4 methods with dispersion span 0.45 eV, or 27% of r²SCAN+rVV10's value. RPBE, without dispersion, has the opposite sign to r²SCAN+rVV10."}], "rate_constants": {"about": "log₁₀ of rates in s⁻¹ over one saddle at one site, by harmonic transition-state theory. Each takes its method's energies, and r²SCAN+rVV10's quantum vibrations of the atoms that the zero-point terms cover, with those under 50 cm⁻¹ raised to that. The spread is that of the methods with dispersion. It isn't the whole error, since tunnelling, other paths, anharmonic motion and the other atoms' entropy are left out. None is given where a barrier is too low for the theory, or from a molecule that the method binds by under 3kT. They haven't been checked against measurements, and aren't rates of growth or etching.", "tables": [{"of": "From the adsorbed complex over the saddle. The molecule can desorb instead, so this doesn't rank gases by how readily they react. The products lie above this saddle, so the whole step can be far slower.", "rates": [{"celsius": 150, "log10_per_second": {"r²SCAN+rVV10": 6.5, "HSE06-D3(BJ)": 7.7, "rev-vdW-DF2": 7.0, "RPBE": null, "ωB97M-V": 6.3}, "spread_in_decades": 1.4}, {"celsius": 250, "log10_per_second": {"r²SCAN+rVV10": 7.7, "HSE06-D3(BJ)": 8.6, "rev-vdW-DF2": 8.1, "RPBE": null, "ωB97M-V": 7.5}, "spread_in_decades": 1.1}, {"celsius": 350, "log10_per_second": {"r²SCAN+rVV10": 8.5, "HSE06-D3(BJ)": 9.3, "rev-vdW-DF2": 8.8, "RPBE": null, "ωB97M-V": 8.3}, "spread_in_decades": 1.0}]}, {"of": "Backwards from the path's end over the saddle. The molecule can desorb instead, so this doesn't rank gases by how readily they react.", "rates": [{"celsius": 150, "log10_per_second": {"r²SCAN+rVV10": 1.0, "HSE06-D3(BJ)": 2.1, "rev-vdW-DF2": 2.6, "RPBE": null, "ωB97M-V": 0.5}, "spread_in_decades": 2.1}, {"celsius": 250, "log10_per_second": {"r²SCAN+rVV10": 3.2, "HSE06-D3(BJ)": 4.1, "rev-vdW-DF2": 4.5, "RPBE": null, "ωB97M-V": 2.8}, "spread_in_decades": 1.7}, {"celsius": 350, "log10_per_second": {"r²SCAN+rVV10": 4.7, "HSE06-D3(BJ)": 5.4, "rev-vdW-DF2": 5.7, "RPBE": null, "ωB97M-V": 4.3}, "spread_in_decades": 1.4}]}]}, "notes": ["The bond Ti137–F129 is already made at the path's start, so the reagent is chemically bound there, and any barrier to that bond's forming is unknown."], "states": {"about": "All of these are r²SCAN+rVV10's, unless a key names another method. An atom's number is its place in the cell, and a bonded neighbour is any atom within about 1.3 times the sum of the covalent radii, which at a saddle can be a mere contact. Energies count from the surface before the step, with any arriving gas far away. An imaginary wavenumber is from DFT's curvature along a direction that the optimiser's model gave, so its size is a lower limit. A slab's gap and edges are those of the whole thin slab at its k-points, surface states and underside included, so they aren't the material's own. Where a molecule has no bound empty level, its LUMO is a state of its box. The dipole is the whole cell's, and is positive where its positive end is on top.", "in_order": [{"state": "the surface before the step", "is": "a minimum", "lengths_Å": {"F129–Ga125": 1.98, "F129–Ga126": 1.97}, "bonded_neighbours_Å": {"Ga125": "O102 1.85, O116 1.87, F109 1.93, F131 1.94, F129 1.98", "Ga126": "O101 1.85, O115 1.87, F110 1.93, F132 1.94, F129 1.97", "F129": "Ga126 1.97, Ga125 1.98"}, "bader_charges_e": {"Ga125": 2.11, "Ga126": 2.11, "F129": -0.74}, "gap_eV": {"r²SCAN+rVV10": 3.34, "HSE06-D3(BJ)": 4.58}, "band_edges_from_the_vacuum_eV": {"r²SCAN+rVV10": {"highest_filled": -8.92, "lowest_empty": -5.59}, "HSE06-D3(BJ)": {"highest_filled": -9.83, "lowest_empty": -5.24}}, "dipole_e_Å": 0.0}, {"state": "the arriving gas", "is": "a molecule of TiBr₄", "lengths_Å": {"Ti137–Br139": 2.32}, "bonded_neighbours_Å": {"Ti137": "Br139 2.32, Br140 2.32, Br141 2.32, Br138 2.32", "Br139": "Ti137 2.32"}, "bader_charges_e": {"Ti137": 1.87, "Br139": -0.47}, "homo_lumo_gap_eV": {"r²SCAN+rVV10": 3.4, "HSE06-D3(BJ)": 4.3}}, {"state": "the adsorbed complex", "is": "a minimum off the path, the lowest that was found with the gas whole, which may lie at another site", "energy_eV": -1.57, "lengths_Å": {"Ti137–Br139": 2.45, "Ti137–F134": 2.0, "Br140–Ga118": 2.62}, "bonded_neighbours_Å": {"Ga118": "O116 1.86, O90 1.90, O106 1.99, F134 1.90, F122 1.97, Br140 2.62", "F134": "Ga118 1.90, Ti137 2.00", "Ti137": "F134 2.00, Br141 2.31, Br138 2.34, Br139 2.45, Br140 2.46", "Br139": "Ti137 2.45, Ga125 2.63", "Br140": "Ti137 2.46, Ga118 2.62"}, "bader_charges_e": {"Ga118": 2.03, "F134": -0.75, "Ti137": 1.97, "Br139": -0.45, "Br140": -0.46, "sum over the atoms from the gas": 0.25}, "gap_eV": {"r²SCAN+rVV10": 2.67, "HSE06-D3(BJ)": 3.62}, "dipole_e_Å": 0.47, "other_bonds_since_the_reactants": "Ga118–Br140 and F134–Ti137 formed"}, {"state": "the path's start", "is": "a minimum", "energy_eV": -1.14, "lengths_Å": {"Br139–Ga125": 2.42, "Ti137–F129": 2.02, "Ti137–Br139": 2.62, "F129–Ga125": 2.98, "F129–Ga126": 1.84}}, {"state": "the saddle", "is": "a saddle", "energy_eV": -1.07, "lengths_Å": {"Br139–Ga125": 2.37, "Ti137–F129": 1.95, "Ti137–Br139": 2.76, "F129–Ga125": 3.69, "F129–Ga126": 1.85}, "angles_deg": {"Ti137–Br139–Ga125": 115, "F129–Ga125–Br139": 52, "Br139–Ti137–F129": 74, "Ga125–F129–Ti137": 95, "Ga126–F129–Ti137": 174}, "imaginary_wavenumber_per_cm": 18, "bonded_neighbours_Å": {"Ga125": "O116 1.83, O102 1.90, F131 2.01, F109 2.03, Br139 2.37", "Ga126": "O115 1.81, O101 1.86, F129 1.85, F132 1.95, F110 1.97", "F129": "Ga126 1.85, Ti137 1.95", "Ti137": "F129 1.95, Br141 2.30, Br140 2.32, Br138 2.34, Br139 2.76", "Br139": "Ga125 2.37, Ti137 2.76"}, "bader_charges_e": {"Ga125": 1.92, "Ga126": 2.1, "F129": -0.75, "Ti137": 1.97, "Br139": -0.45}, "gap_eV": {"r²SCAN+rVV10": 2.54, "HSE06-D3(BJ)": 3.36}, "dipole_e_Å": 0.23}, {"state": "the path's end", "is": "a minimum", "energy_eV": -2.03, "lengths_Å": {"Br139–Ga125": 2.35, "Ti137–F129": 1.9, "Ti137–Br139": 4.11, "F129–Ga125": 4.81, "F129–Ga126": 2.0}, "bonded_neighbours_Å": {"Ga125": "O116 1.83, O102 1.87, F131 2.01, F109 2.03, Br139 2.35", "Ga126": "O115 1.88, O101 1.91, F132 1.95, F110 1.97, F129 2.00, Br139 2.65", "F129": "Ti137 1.90, Ga126 2.00", "Ti137": "F129 1.90, F133 2.05, Br140 2.33, Br138 2.35, Br141 2.35", "Br139": "Ga125 2.35, Ga126 2.65"}, "bader_charges_e": {"Ga125": 1.93, "Ga126": 2.05, "F129": -0.72, "Ti137": 2.06, "Br139": -0.43}, "gap_eV": {"r²SCAN+rVV10": 2.57, "HSE06-D3(BJ)": 3.39}, "dipole_e_Å": 0.25, "other_bonds_since_the_reactants": "Ga126–Br139 and F133–Ti137 formed"}, {"state": "the surface after the step", "is": "a minimum", "lengths_Å": {"Br139–Ga125": 2.48}, "bonded_neighbours_Å": {"Ga125": "O116 1.84, O102 1.86, F109 1.97, F131 1.98, Br139 2.48", "Ga126": "O115 1.84, O101 1.86, F110 1.97, F132 1.98, Br139 2.48", "Br139": "Ga125 2.48, Ga126 2.48"}, "bader_charges_e": {"Ga125": 1.96, "Ga126": 1.96, "Br139": -0.41}, "gap_eV": {"r²SCAN+rVV10": 3.38, "HSE06-D3(BJ)": 4.62}, "band_edges_from_the_vacuum_eV": {"r²SCAN+rVV10": {"highest_filled": -8.81, "lowest_empty": -5.43}, "HSE06-D3(BJ)": {"highest_filled": -9.71, "lowest_empty": -5.09}}, "dipole_e_Å": 0.08, "other_bonds_since_the_reactants": "Ga126–Br139 formed"}, {"state": "the leaving gas", "is": "a molecule of TiBr₃F", "lengths_Å": {"Ti137–F129": 1.74}, "bonded_neighbours_Å": {"F129": "Ti137 1.74", "Ti137": "F129 1.74, Br138 2.32, Br141 2.32, Br140 2.32"}, "bader_charges_e": {"F129": -0.59, "Ti137": 2.02}, "homo_lumo_gap_eV": {"r²SCAN+rVV10": 3.48, "HSE06-D3(BJ)": 4.38}}]}, "structures": {"about": "Positions in Å of the reacting groups and the atoms that hold them, with the vacuum along +z. The minima and saddles are r²SCAN+rVV10's. The slab is periodic in its plane, so two bonded atoms may be printed a cell apart.", "the path's start": "O101 7.31 -0.05 13.68; O102 4.30 0.07 13.80; F109 5.75 2.03 14.86; F110 5.92 -2.10 14.79; O115 8.86 -2.20 14.88; O116 2.73 2.21 14.87; Ga125 4.08 1.09 15.40; Ga126 7.52 -1.03 15.25; F129 6.38 -0.42 16.56; F131 2.65 0.00 16.26; F132 8.89 -0.03 16.25; F133 7.62 -4.11 16.39; Ti137 5.81 -0.71 18.48; Br138 5.44 0.07 20.65; Br139 4.69 1.53 17.70; Br140 7.87 -1.76 18.80; Br141 4.27 -2.39 18.15", "the saddle": "O101 7.30 -0.05 13.72; O102 4.28 0.07 13.77; F109 5.73 2.06 14.80; F110 5.88 -2.02 14.83; O115 8.88 -2.21 14.88; O116 2.74 2.20 14.87; Ga125 4.07 1.05 15.38; Ga126 7.54 -1.05 15.28; F129 6.71 -1.00 16.94; F131 2.60 0.01 16.27; F132 8.87 -0.01 16.25; F133 7.61 -4.09 16.38; Ti137 5.82 -1.15 18.66; Br138 5.51 0.04 20.65; Br139 4.93 1.23 17.58; Br140 7.48 -2.61 19.38; Br141 3.98 -2.47 18.29", "the path's end": "O101 7.28 -0.05 13.76; O102 4.28 0.03 13.69; F109 5.65 2.19 14.70; F110 5.88 -2.08 14.87; O115 8.80 -2.19 14.88; O116 2.79 2.17 14.87; Ga125 4.12 0.99 15.29; Ga126 7.43 -1.00 15.41; F129 7.40 -2.00 17.14; F131 2.64 0.05 16.28; F132 8.85 -0.01 16.30; F133 7.48 -4.27 16.28; Ti137 6.70 -3.53 18.02; Br138 6.15 -2.22 19.89; Br139 5.67 0.29 16.91; Br140 7.94 -5.18 19.10; Br141 4.56 -4.27 17.42", "the deeper bound state": "O101 7.27 0.00 13.66; O102 4.31 0.01 13.66; F109 5.67 2.12 14.79; F110 5.91 -2.11 14.77; O115 8.75 -2.13 14.85; O116 2.82 2.15 14.85; Ga120 2.79 -3.99 14.88; Ga125 4.15 0.95 15.26; Ga126 7.42 -0.94 15.27; Ga127 1.46 -0.96 15.33; F129 1.25 -1.83 17.16; F131 2.78 0.06 16.27; F132 8.84 -0.02 16.27; F136 1.51 -4.12 16.27; Ti137 2.16 -3.24 17.94; Br138 3.23 -1.88 19.52; Br139 5.80 -0.01 16.88; Br140 0.92 -4.66 19.27; Br141 4.29 -4.13 17.08"}, "notes_on_the_results": {"doubts": ["The path's start lies 0.43 eV above the adsorbed complex. No path up to it was converged, so a higher saddle may lie there.", "At the saddle none of the step's own bonds is clearly forming or breaking: each is either well beyond a bond's length or little changed by the unstable mode, in which Br140 moves most. So it's either a very loose saddle or that of another motion on the way, such as a group's turning. Values that rest on it are this path's, and a better path may lie lower."]}, "run_times": ["search for a molecule's low forms with the learned potential OrbMol-v2, 2 runs (5 atoms): 10 to 13 s each on 8 vCPUs (AMD EPYC, Intel Xeon).", "search for the step's paths with the learned potential PET-MAD and D3(BJ) (141 atoms): 3,720 s on 16 vCPUs (Intel Xeon).", "r²SCAN+rVV10 relaxation, with the learned potential PET-MAD choosing the steps, 17 runs (136 to 141 atoms): 41 to 245 s each on 16 vCPUs (AMD EPYC, AMD EPYC 9755, Intel Xeon, Intel Xeon 6975P-C).", "r²SCAN+rVV10 single point, with a search for lower electronic states, 23 runs (136 to 141 atoms): 73 to 376 s each on 16 vCPUs (AMD EPYC, AMD EPYC 9755, Intel Xeon, Intel Xeon 6975P-C, Intel Xeon Platinum 8259CL).", "r²SCAN+rVV10 relaxation of a molecule in the DFT code, with the learned potential PET-MAD choosing the steps, 3 runs (5 atoms): 19 to 24 s each on 8 vCPUs (AMD EPYC).", "r²SCAN+rVV10 single point of a molecule in the DFT code, with a search for lower electronic states, 5 runs (5 atoms): 56 to 78 s each on 8 vCPUs (AMD EPYC, Intel Xeon).", "r²SCAN+rVV10 search for saddles and their ends in the DFT code, with the learned potential PET-MAD choosing the steps, 2 runs (141 atoms): 749 to 895 s each on 16 vCPUs (AMD EPYC, AMD EPYC 9755).", "rev-vdW-DF2 single point of a molecule in the DFT code, with a search for lower electronic states, 4 runs (5 atoms): 27 to 51 s each on 8 vCPUs (Intel Xeon).", "RPBE single point of a molecule in the DFT code, with a search for lower electronic states, 4 runs (5 atoms): 14 to 18 s each on 8 vCPUs (AMD EPYC 9755, Intel Xeon).", "HSE06-D3(BJ) single point of a molecule in the DFT code, with a search for lower electronic states, 3 runs (5 atoms): 10 to 11 s each on one H100.", "ωB97M-V single point of a molecule in the DFT code, with a search for lower electronic states, 3 runs (5 atoms): 13 to 15 s each on one H100.", "rev-vdW-DF2 single point, with a search for lower electronic states, 5 runs (136 to 141 atoms): 44 to 89 s each on 16 vCPUs (AMD EPYC, Intel Xeon, Intel Xeon 6975P-C).", "RPBE single point, with a search for lower electronic states, 5 runs (136 to 141 atoms): 32 to 70 s each on 16 vCPUs (AMD EPYC, Intel Xeon, Intel Xeon 6975P-C).", "HSE06-D3(BJ) single point, with a search for lower electronic states, 3 runs (136 atoms): 14 to 18 s each on one H200.", "ωB97M-V single point, with a search for lower electronic states, 3 runs (136 to 141 atoms): 35 to 45 s each on one H100.", "rev-vdW-DF2 single points on 4 structures in the DFT code, with a search for lower electronic states (141 atoms): 313 s on 16 vCPUs (Intel Xeon).", "RPBE single points on 4 structures in the DFT code, with a search for lower electronic states (141 atoms): 236 s on 16 vCPUs (Intel Xeon).", "HSE06-D3(BJ) single points on 4 structures in the DFT code, with a search for lower electronic states (141 atoms): 68 s on one H100.", "ωB97M-V single points on 4 structures in the DFT code, with a search for lower electronic states (141 atoms): 151 s on one H100.", "r²SCAN+rVV10 force constants by finite differences in the DFT code, 10 runs (136 to 141 atoms): 532 to 2,300 s each on 16 vCPUs (AMD EPYC, AMD EPYC 9755, Intel Xeon).", "r²SCAN+rVV10 force constants by finite differences in the DFT code, 2 runs (5 atoms): 181 to 225 s each on 8 vCPUs (Intel Xeon).", "search for bound states with the learned potential PET-MAD and D3(BJ), 2 runs (141 atoms): 235 to 298 s each on 16 vCPUs (AMD EPYC, Intel Xeon).", "HSE06-D3(BJ) single point, with a search for lower electronic states, 2 runs (141 atoms): 17 to 22 s each on one H100.", "rev-vdW-DF2 single points on 3 structures in the DFT code, with a search for lower electronic states (141 atoms): 351 s on 16 vCPUs (AMD EPYC 9755).", "RPBE single points on 3 structures in the DFT code, with a search for lower electronic states (141 atoms): 259 s on 16 vCPUs (AMD EPYC 9755).", "HSE06-D3(BJ) single points on 3 structures in the DFT code, with a search for lower electronic states (141 atoms): 47 s on one H100.", "ωB97M-V single points on 3 structures in the DFT code, with a search for lower electronic states (141 atoms): 107 s on one H100.", "ωB97M-V single point, with a search for lower electronic states, 2 runs (136 atoms): 35 to 46 s each on one H200.", "search for low forms with the learned potential PET-MAD and D3(BJ) (136 atoms): 1,212 s on 16 vCPUs (AMD EPYC).", "r²SCAN+rVV10 relaxation of a molecule in the DFT code, with the learned potential OrbMol-v2 choosing the steps, 2 runs (5 atoms): 27 to 39 s each on 16 vCPUs (Intel Xeon).", "HSE06-D3(BJ) single point of a molecule in the DFT code, with a search for lower electronic states (5 atoms): 21 s on 16 vCPUs (AMD EPYC).", "ωB97M-V single point of a molecule in the DFT code, with a search for lower electronic states (5 atoms): 73 s on 16 vCPUs (Intel Xeon)."]}